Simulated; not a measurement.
{"formula": "Na3UNp2N6", "space_group": "C2/m", "property": "electric field gradients and quadrupole couplings", "method": {"name": "r²SCAN", "program": "dft", "known_error": "In our tests on 74 crystals, none a known magnet or with a U, 83 quadrupole couplings lay typically 10% from the measured ones, but small ones can be far off, and in four salts with nearly degenerate d orbitals Fe's Mössbauer splittings were mostly 1.6 to 3 times too large."}, "notes": ["The gradients are for atoms at rest. Vzz is the tensor's principal value of largest size. A coupling is the size of eQVzz/h, for the isotope's tabulated quadrupole moment Q (Stone, IAEA, INDC(NDS)-0833, 2021). A site's number counts its element's sites in the structure's order.", "Spin–orbit coupling is left out, which can move the gradients at and beside U and Np. In our tests it moved some heavy elements' by next to nothing, and Bi's in Bi₂Se₃ by over half.", "The gradients are those of the magnetic state, whose order, uneven filling of the orbitals or slight distortion can give a site a gradient or an asymmetry that the structure's symmetry forbids. Where it makes a site's atoms differ, the largest is given. An NQR line leaves out the hyperfine field of that order, which would split it.", "The remaining notes are on the crystal's structure and ground state.", "A partly filled 5f shell has several states in r²SCAN, and a calculation can end in one that is up to 0.1 eV per atom above the lowest, with another gap and another ranking of the magnetic orders. In our tests, r²SCAN's volumes for metals with moments on uranium, plutonium or americium ran from 6% too small to 15% too large. In our tests against measurement, r²SCAN bound U₂N₃ too strongly, by 0.12 to 0.15 eV per atom, though it had UN's formation energy right.", "The ground state's moments on neptunium are the spins alone, without the orbital moments that spin–orbit coupling brings. The real moments on neptunium, and their order, may be quite different, and in many such metals they vanish.", "r²SCAN puts the filled 5f levels of neptunium too high and the empty ones too low, so the real gap may be much wider than r²SCAN's.", "r²SCAN can choose the wrong magnetic order, or give one to a crystal that really has none."], "caution": "The crystal's structure or ground state is in some doubt; see the notes after the results.", "structure": {"cell": {"a": 6.124, "b": 10.427, "c": 5.998, "beta": 110.93}, "sites": [["Na", "2a", 0, 0, 0], ["Na", "4g", 0, 0.3347, 0], ["U", "2d", 0, 0.5, 0.5], ["Np", "4h", 0, 0.167, 0.5], ["N", "4i", 0.2351, 0, 0.6812], ["N", "8j", 0.2201, 0.3385, 0.6847]], "relaxed_in": "r²SCAN", "starting_structure": "a calculated one from the Alexandria database"}, "values": {"sites": {"Na1": {"Vzz_1e21_V_per_m2": -0.81, "asymmetry": 0.4, "Vzz_axis": "at 40° to its shortest bond (to N)", "isotope": "23Na", "quadrupole_coupling_size_MHz": 2.04, "highest_NQR_line_MHz": 1.05}, "Na2": {"Vzz_1e21_V_per_m2": -0.63, "asymmetry": 0.07, "Vzz_axis": "at 50° to its shortest bond (to N)", "isotope": "23Na", "quadrupole_coupling_size_MHz": 1.57, "highest_NQR_line_MHz": 0.787}, "U": {"Vzz_1e21_V_per_m2": null}, "Np": {"Vzz_1e21_V_per_m2": null}, "N1": {"Vzz_1e21_V_per_m2": 1.38, "asymmetry": 0.31, "isotope": "14N", "quadrupole_coupling_size_MHz": 0.68, "highest_NQR_line_MHz": 0.562}, "N2": {"Vzz_1e21_V_per_m2": 1.34, "asymmetry": 0.15, "isotope": "14N", "quadrupole_coupling_size_MHz": 0.664, "highest_NQR_line_MHz": 0.523}}}, "ground_state": {"method": "r²SCAN", "program": "dft", "energy_above_hull_meV_per_atom": 22, "magnetic_order": "ferromagnetic", "kind_of_order_is_decided_in_this_method": false}, "notes_on_the_results": {"notes": ["In 10²¹ V/m², Vzz comes out as +82.6 (asymmetry 0.02) at U and +77.8 (asymmetry 0.09) at Np. That isn't given as a value, since the f shell may be partly filled, and this calculation can't be relied on for which of its orbitals are filled.", "The remaining notes are on the crystal's structure and ground state.", "The magnetic order is undecided, since the lowest states are too close to rank with confidence."]}, "run_times": {"this_property": ["r²SCAN single point with electric field gradients, 2 runs (12 atoms, spin-polarised): 4.1 min (1,080 k-points) and 7.8 min (576 k-points) on 16 vCPUs (Intel Xeon)."]}}